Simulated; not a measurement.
{"material": "amorphous Sn₅₃Zn₃₉In₈ oxide", "family": "amorphous oxide semiconductors", "design": {"base": "Sn", "second": "Zn", "second_percent": 39, "third": "In", "third_percent": 8, "fourth": null, "fourth_percent": 0}, "nominal_atomic_percent": {"In": 3.11, "O": 61.09, "Sn": 20.62, "Zn": 15.18}, "method": "The learned potential PET-MAD-S 1.6 cooled 6 melts of about 99 atoms (starting temperature 3100 to 3900 K) at 68 to 86 K/ps, with its pressure corrected to DFT's, to 45% of their starting temperature, and then to 300 K in a few ps. r²SCAN+rVV10 then relaxed each glass's atoms and volume at 0 K. Springs kept the hot anions from pairing. So fast a quench leaves more disorder than a real glass has, and the composition may really crystallise or unmix. VASP then calculated the cells in r²SCAN+rVV10 at one k-point, without spin. A cell counts as relaxed if no force is over 0.15 eV/Å. A learned potential proposes how the ions follow a strain or a field, and directions in which it slides are pinned. That can leave one cell's modulus a fifth too high. The moduli are Voigt's averages, an upper bound. Neighbours are counted within 1.32 times the cation's usual distance to its three nearest anions, and their means are over the cations. The mean bond length averages each kind of bond's median. The formation energy is from the elements' crystals and molecules, whose runs had their own cutoff and k-meshes, with no correction. The electrons' responses are plain r²SCAN's. ε∞ is from our DFT code, by perturbation theory on a 3×3×3 mesh, with the cells as VASP had relaxed them. The ions' part of κ is VASP's, with Born charges from a finite field at one k-point. The spectrum is VASP's, of independent electrons on a 3×3×3 mesh, with the empty bands raised by HSE06's shift. Tauc's line is fitted where α is 30,000 to 200,000 per cm, and no gap is given where it ends well below the cells' lowest transitions. The index is at 633 nm, from our DFT code's ε∞, with that spectrum's dispersion.", "check_against_measurements": {"summary": "Against measurements on dense films and bulk glasses of oxides and oxynitrides, this method's mean error, and its root-mean-square error in a change, were: density 1% low and 5% (45 cases); Young's modulus 18% low and 21% (29 cases); index 1% high and 3% (34 cases); dielectric constant κ 3% low and 37% (76 cases); Tauc gap 13% low and 23% (31 cases, and 1 with no value). Over amorphous materials of all sorts, they were 1% high and 2% for 50 bond lengths, and 1% high and 13% for 53 coordination numbers. No formation energy or thermal conductivity was compared. Those cases had ε∞ from VASP's finite field at one k-point, so the index and κ with our DFT code's ε∞ haven't been compared with measurements.", "properties": {"density": {"bar": "met", "least_change_taken_as_resolved": "12%"}, "Young's modulus": {"bar": "missed, with an error in a change of 21% (23% among films), against a bar of 11% and 64% for predicting no change", "least_change_taken_as_resolved": "26%"}, "refractive index": {"bar": "missed, with an error in a change of 4.1% among films, against a bar of 3.5% and 19% for predicting no change", "least_change_taken_as_resolved": "7%"}, "dielectric constant κ": {"bar": "missed, with an error in a change of 37% (45% among films), against a bar of 15% and 90% for predicting no change", "least_change_taken_as_resolved": "57%"}, "mean bond length": {"bar": "missed, with an error in a change of 2.7% among films, against a bar of 2% and 22% for predicting no change", "least_change_taken_as_resolved": "4%"}, "mean coordination number": {"bar": "missed, with an error in a change of 13% (15% among films), against a bar of 10% and 69% for predicting no change", "least_change_taken_as_resolved": "17%"}}}, "density_g_per_cm3": {"mean": 6.375, "standard_error": 0.038, "cells": 6}, "youngs_modulus_gpa": {"mean": 114.848, "standard_error": 4.943, "cells": 5}, "refractive_index": {"mean": 2.159, "standard_error": 0.012, "cells": 4}, "static_dielectric_constant": {"mean": 14.943, "standard_error": 0.331, "cells": 4}, "mean_coordination": {"mean": 5.307, "standard_error": 0.036, "cells": 6}, "mean_bond_length_angstrom": {"mean": 2.053, "standard_error": 0.003, "cells": 6}, "formation_energy_ev_per_atom": {"mean": -1.705, "standard_error": 0.005, "cells": 6}, "reuss_lower_bound_on_youngs_modulus_gpa": 105.372, "neighbours": {"In": {"O": {"number": 5.722, "median_distance_angstrom": 2.155}}, "O": {"In": {"number": 0.284, "median_distance_angstrom": 2.155}, "Sn": {"number": 1.959, "median_distance_angstrom": 2.064}, "Zn": {"number": 1.135, "median_distance_angstrom": 2.008}}, "Sn": {"O": {"number": 5.78, "median_distance_angstrom": 2.064}}, "Zn": {"O": {"number": 4.578, "median_distance_angstrom": 2.008}}}, "notes_on_the_results": {"remarks": ["Cell 3 gave no elastic constants. They came out unstable, which this method's noise can cause.", "HSE06's highest filled and lowest empty levels at Γ, which may be a defect's, lie 2.03, 2.34, 2.04, 2.11 eV apart in the cells. It puts the six levels on each side of the gap 1.18 eV further apart, on average, than r²SCAN does.", "No Tauc gap is given, since the fitted line ends below the cells' lowest transitions.", "The cells' own indices are 2.168, 2.125, 2.162, 2.182, and those cells' mean density is 6.380 g/cm³."]}, "run_times": ["r²SCAN response to a field in our DFT code, 4 runs (98 to 100 atoms): 27 to 32 s each on one H100."]}